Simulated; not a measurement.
{"material": "amorphous SiO₂/largely crystalline HfO₂ with an oxide layer of 50% Gd and 50% La, at 10.9×10¹⁴ cations/cm²", "family": "thinner and thicker dipole layers between amorphous silica and largely crystalline hafnia", "design": {"dopant": "Gd", "codopant": "La", "share": 50, "cations": 12}, "added_cations_1e14_per_cm2": {"Gd": 5.44, "La": 5.44}, "method": "Learned potentials made this structure. NEP89 quenched the two films, and PET-MAD relaxed them, and then, with every mass set to 25 u, melted the middle of the stack at 5000 K, held it at 3200 K for 4.5 ps, cooled it to 1400 K in 9 ps and then to 100 K, and relaxed it. r²SCAN in VASP at 420 eV (PAW, Γ point, dipole correction) then relaxed it for up to 12 steps, towards 0.12 eV/Å. Atoms tagged 0 stayed where the potentials put them, and those tagged 2 moved as one body. A threshold shift is the vacuum step of a blank, which is the same stack with a layer of HfO₂, less this stack's. The learned potential is poor for open 4f shells, so it melted Y in place of Gd, and only the DFT relaxation tells the two apart. There Gd is trivalent, with its 4f electrons held in the core, so their levels are left out of the gap. Our DFT code has no PAW file of Eu, Gd or Yb with 4f in the core, so VASP calculated these cells. The undoped ones are our DFT code's. The blank's layer has as many cations as this one. What HSE06 adds to the blank is taken from a blank with eight. No cell was tested for whether bonds still join the silica to the hafnia.", "check_against_measurements": "At this dose the method failed its check. With La, Al and Y, mean shifts from the blank were 0.37 V off, where predicting no shift gives 0.29, though the three came out in the measured order. From the stack with no layer, which wasn't the check's zero, they were 0.20 V off. The measured values were interpolated or scaled from other doses, and the other elements and quantities are unchecked at this one. Measured with Gd alone, in other stacks: about −0.35 V from a cap of unknown dose, though +0.11 V without the gate's silicon overlayer (Caraveo-Frescas et al., Applied Physics Letters, 2012). Measured with La alone, in other stacks: −55 mV for each 10¹⁴/cm² (Suarez-Segovia et al., IEEE Electron Device Letters), and −0.35 V from a cap of unknown dose (Sato et al., VLSI Symposium 2008).", "limits": "There is no silicon channel, gate metal or fixed charge, and the layer was put at the interface by hand. The potentials have no explicit long-range electrostatics. PET-MAD's energies favour large dipoles more than r²SCAN's do, so it probably exaggerates differences between layers. The slab's free faces can set its gap. The melt's height is fixed by an assumed volume for each oxide, which the added thickness mostly repeats.", "note": "This is one small glass. Its step scatters from glass to glass by 0.6 to 1.2 V, depending on the layer, so only the mean of many is a prediction. A state's shares are of its weight inside VASP's PAW spheres, and another division would give other shares.", "zero_of_the_shifts": "The blank only adds HfO₂ to HfO₂, which should shift nothing, yet its vacuum step lies 0.41 ± 0.05 V from that of the stack with no layer, for an unknown cause. So the zero of these shifts is unsure by about that much, and those from the blank were mostly more negative than the measured ones.", "threshold_shift_of_all_cells_V": {"mean": -0.717, "standard_error": 0.077, "cells": 127, "mean_from_the_stack_with_no_layer": -0.307}, "r2SCAN": {"vacuum_step_hafnia_less_silica_eV": -0.433, "slab_gap_eV": 4.193, "highest_filled_state_shares": {"Si": 0.0, "O": 0.89, "Hf": 0.1, "La": 0.0, "Gd": 0.01}, "lowest_empty_state_shares": {"Si": 0.0, "O": 0.15, "Hf": 0.7, "La": 0.09, "Gd": 0.06}, "threshold_shift_V": -1.48, "largest_force_left_eV_per_angstrom": 0.091, "dopants": {"Gd": {"effective_coordination_number": 4.87, "oxygen_bond_angstrom": 2.289, "share_of_its_oxygens_on_Si": 0.37, "share_of_its_oxygens_on_Hf": 0.56}, "La": {"effective_coordination_number": 6.28, "oxygen_bond_angstrom": 2.496, "share_of_its_oxygens_on_Si": 0.33, "share_of_its_oxygens_on_Hf": 0.7}}, "Si_O_Si_bridges": 41, "oxygens_on_one_Si": 14, "O_O_bonds": 0}, "structure_from_the_learned_potentials": {"cell_angstrom": [10.5, 10.5, 31.0], "elements": "Si O Si O O O O O O Si O O O O Si Si O Si O Si O O O O Si O Si Si O O Si O O Si Si Si O O O Si O Si O O O Si Si Si Si O O O O O O O O O O O Si Si O O Si O O Si O O O O O O O Hf Hf O O Hf O O O Hf O O Hf O Hf O O Hf O Hf O O Hf Hf O O Hf O O Hf O O O O Hf Hf Hf O O O O O Hf O Hf O O O O O O O O Hf Hf O O O Hf Hf Hf O O O O O O Hf Hf O La O O Gd O O O Gd O O La La La O O O O O La Gd Gd O La Gd Gd O O O O O", "tags": "000101000011010100011110011110011111011001010010000110010001110111100011112121111121212121212111112212112121222211122122222112111221221212221222111111111111111111111111111111", "positions_angstrom": [[9.522, 5.212, 6.612], [1.116, 10.161, 7.823], [8.882, 2.516, 6.605], [1.024, 7.731, 15.882], [2.77, 6.05, 5.78], [7.218, 0.558, 13.058], [8.828, 3.955, 5.828], [6.67, 3.954, 9.178], [2.35, 8.626, 5.898], [1.227, 9.735, 6.233], [2.165, 3.164, 17.53], [6.981, 5.576, 12.235], [7.623, 1.512, 6.338], [4.434, 8.265, 10.27], [9.323, 7.994, 6.552], [3.44, 4.452, 9.351], [2.025, 3.406, 5.517], [4.542, 7.228, 9.063], [2.175, 1.933, 7.568], [2.816, 0.853, 11.421], [8.572, 1.04, 10.772], [0.153, 1.228, 9.417], [1.369, 0.593, 11.994], [5.944, 7.46, 8.244], [6.15, 8.318, 6.864], [6.392, 9.962, 10.817], [1.946, 6.648, 14.943], [9.765, 7.761, 9.72], [2.808, 0.724, 9.79], [8.635, 5.38, 7.98], [1.447, 2.0, 6.111], [10.263, 8.512, 13.028], [6.225, 2.076, 11.058], [5.106, 9.152, 11.421], [8.304, 5.746, 11.366], [2.796, 3.823, 12.071], [1.71, 0.561, 5.39], [4.301, 3.114, 9.54], [3.993, 10.302, 11.851], [3.375, 7.465, 6.348], [9.518, 6.581, 5.77], [7.098, 0.769, 11.488], [7.717, 8.217, 6.444], [4.363, 5.748, 9.654], [3.365, 7.484, 7.973], [2.111, 4.739, 6.493], [0.185, 7.114, 12.421], [8.258, 4.146, 8.955], [6.875, 0.624, 7.504], [3.033, 4.495, 7.789], [9.944, 7.774, 8.058], [6.572, 2.369, 14.848], [9.474, 5.968, 12.519], [5.924, 9.937, 6.956], [8.842, 2.826, 8.203], [9.697, 9.337, 10.045], [4.935, 7.755, 5.893], [0.576, 4.932, 6.992], [10.242, 9.147, 5.863], [0.432, 7.194, 10.755], [9.266, 0.263, 9.493], [5.806, 2.661, 9.61], [5.98, 1.523, 8.497], [8.423, 6.98, 10.273], [5.292, 3.09, 15.558], [8.843, 4.414, 10.461], [1.309, 6.48, 13.425], [1.67, 0.915, 8.72], [10.326, 1.927, 6.233], [8.086, 10.448, 8.35], [3.425, 7.266, 14.775], [3.838, 4.854, 12.665], [8.033, 8.834, 21.194], [1.338, 6.399, 22.03], [1.382, 4.634, 25.606], [3.286, 10.458, 20.958], [8.387, 6.079, 24.076], [8.631, 0.8, 21.97], [6.917, 6.993, 14.897], [0.525, 5.634, 20.291], [7.066, 3.912, 18.591], [1.415, 0.974, 21.821], [6.63, 2.243, 23.6], [2.723, 5.228, 17.835], [1.375, 2.19, 25.543], [2.79, 10.182, 14.753], [3.13, 3.486, 25.182], [0.938, 3.795, 21.184], [6.632, 3.493, 25.186], [9.212, 2.874, 15.929], [4.885, 9.885, 25.602], [5.365, 2.689, 18.858], [10.129, 7.486, 23.585], [3.144, 7.285, 21.413], [2.614, 5.888, 19.93], [6.5, 6.51, 19.825], [7.413, 4.804, 20.605], [1.76, 1.454, 18.472], [6.635, 10.213, 23.789], [8.388, 9.891, 25.6], [10.234, 2.178, 21.374], [3.135, 4.957, 23.79], [10.454, 1.334, 14.009], [6.817, 1.644, 21.424], [10.131, 10.212, 23.779], [8.38, 3.115, 21.212], [3.13, 2.236, 23.594], [10.478, 1.895, 19.334], [4.885, 0.828, 24.08], [10.135, 8.74, 25.168], [1.382, 0.824, 24.067], [10.124, 2.24, 23.588], [4.617, 8.735, 21.058], [4.888, 0.908, 21.966], [8.032, 6.154, 21.97], [8.383, 2.198, 25.552], [4.885, 6.076, 24.079], [8.757, 10.095, 15.248], [3.136, 8.738, 25.172], [6.645, 7.491, 23.594], [3.138, 7.484, 23.59], [3.137, 10.209, 23.782], [4.879, 4.637, 25.61], [1.321, 0.646, 16.749], [4.432, 4.478, 18.546], [1.384, 7.443, 25.538], [3.464, 2.032, 19.844], [7.299, 8.769, 15.673], [6.538, 7.711, 21.438], [8.394, 7.447, 25.551], [6.634, 4.964, 23.797], [2.806, 10.224, 19.006], [8.383, 0.832, 24.074], [1.384, 6.071, 24.072], [8.483, 1.564, 14.567], [4.878, 2.194, 25.556], [10.443, 7.551, 19.78], [4.89, 7.444, 25.549], [8.384, 4.641, 25.607], [10.134, 4.958, 23.786], [4.748, 6.121, 21.991], [6.64, 8.741, 25.178], [10.13, 3.487, 25.178], [1.386, 9.885, 25.593], [3.411, 3.709, 21.491], [6.477, 1.187, 19.583], [5.513, 9.571, 15.903], [9.841, 7.097, 17.655], [0.702, 5.351, 18.242], [3.934, 2.623, 14.792], [5.186, 2.272, 16.961], [0.602, 9.826, 14.491], [2.004, 5.226, 15.758], [9.156, 5.124, 19.655], [6.135, 6.054, 17.554], [8.164, 4.86, 14.524], [1.61, 2.738, 15.25], [1.993, 8.958, 21.386], [8.715, 3.016, 13.144], [3.421, 2.273, 11.939], [5.405, 8.422, 12.792], [3.818, 6.882, 17.486], [3.276, 9.037, 16.76], [5.102, 6.366, 13.575], [10.144, 8.701, 21.602], [1.406, 3.567, 12.881], [4.795, 0.46, 14.114], [10.372, 2.293, 11.977], [9.207, 3.688, 17.952], [8.691, 5.477, 16.754], [2.309, 4.264, 10.51], [7.863, 8.059, 17.37], [5.619, 4.685, 15.506], [5.776, 3.45, 20.94]]}, "structure_after_r2SCAN": {"cell_angstrom": [10.5, 10.5, 31.0], "elements": "Si O Si O O O O O O Si O O O O Si Si O Si O Si O O O O Si O Si Si O O Si O O Si Si Si O O O Si O Si O O O Si Si Si Si O O O O O O O O O O O Si Si O O Si O O Si O O O O O O O Hf Hf O O Hf O O O Hf O O Hf O Hf O O Hf O Hf O O Hf Hf O O Hf O O Hf O O O O Hf Hf Hf O O O O O Hf O Hf O O O O O O O O Hf Hf O O O Hf Hf Hf O O O O O O Hf Hf O La O O Gd O O O Gd O O La La La O O O O O La Gd Gd O La Gd Gd O O O O O", "tags": "000101000011010100011110011110011111011001010010000110010001110111100011112121111121212121212111112212112121222211122122222112111221221212221222111111111111111111111111111111", "positions_angstrom": [[9.522, 5.212, 6.612], [1.116, 10.161, 7.823], [8.882, 2.516, 6.605], [1.046, 8.043, 15.748], [2.77, 6.05, 5.78], [7.23, 0.629, 13.05], [8.828, 3.955, 5.828], [6.67, 3.954, 9.178], [2.35, 8.626, 5.898], [1.227, 9.735, 6.233], [1.93, 3.538, 17.57], [7.018, 5.66, 12.221], [7.623, 1.512, 6.338], [4.437, 8.288, 10.25], [9.323, 7.994, 6.552], [3.427, 4.452, 9.352], [2.025, 3.406, 5.517], [4.542, 7.228, 9.063], [2.175, 1.933, 7.568], [2.741, 0.85, 11.445], [8.559, 1.084, 10.746], [0.149, 1.249, 9.387], [1.286, 0.588, 12.022], [5.944, 7.46, 8.244], [6.15, 8.318, 6.864], [6.368, 10.037, 10.78], [1.976, 6.912, 14.893], [9.788, 7.79, 9.71], [2.775, 0.737, 9.817], [8.635, 5.38, 7.98], [1.447, 2.0, 6.111], [10.138, 8.561, 12.869], [6.203, 2.116, 11.067], [5.098, 9.208, 11.387], [8.343, 5.766, 11.358], [2.78, 3.875, 12.059], [1.71, 0.561, 5.39], [4.286, 3.117, 9.539], [3.943, 10.314, 11.826], [3.375, 7.465, 6.348], [9.518, 6.581, 5.77], [7.099, 0.816, 11.479], [7.717, 8.217, 6.444], [4.354, 5.749, 9.647], [3.365, 7.484, 7.973], [2.111, 4.739, 6.493], [0.196, 7.174, 12.35], [8.258, 4.146, 8.955], [6.875, 0.624, 7.504], [3.033, 4.495, 7.789], [9.944, 7.774, 8.058], [6.5, 2.428, 14.843], [9.559, 5.958, 12.468], [5.924, 9.937, 6.956], [8.842, 2.826, 8.203], [9.704, 9.364, 10.032], [4.935, 7.755, 5.893], [0.576, 4.932, 6.992], [10.242, 9.147, 5.863], [0.489, 7.223, 10.693], [9.266, 0.288, 9.49], [5.793, 2.668, 9.605], [5.98, 1.523, 8.497], [8.461, 6.993, 10.264], [5.27, 3.264, 15.524], [8.863, 4.414, 10.454], [1.371, 6.696, 13.363], [1.67, 0.915, 8.72], [10.326, 1.927, 6.233], [8.086, 10.448, 8.35], [3.464, 7.487, 14.697], [3.87, 4.898, 12.552], [7.824, 9.178, 21.138], [1.211, 6.743, 21.984], [1.23, 5.004, 25.548], [3.189, 10.767, 20.929], [8.235, 6.449, 24.018], [8.497, 1.136, 21.917], [6.887, 7.177, 14.865], [0.397, 6.023, 20.246], [6.977, 4.26, 18.53], [1.247, 1.324, 21.784], [6.478, 2.613, 23.542], [2.612, 5.594, 17.812], [1.224, 2.56, 25.485], [2.743, 10.484, 14.658], [2.979, 3.856, 25.124], [0.793, 4.151, 21.103], [6.48, 3.863, 25.128], [9.087, 3.105, 15.892], [4.733, 10.255, 25.544], [5.277, 3.052, 18.829], [9.977, 7.856, 23.527], [2.996, 7.636, 21.382], [2.501, 6.219, 19.904], [6.366, 6.823, 19.757], [7.301, 5.144, 20.534], [1.683, 1.811, 18.509], [6.483, 10.583, 23.731], [8.236, 10.261, 25.542], [10.097, 2.54, 21.328], [2.983, 5.327, 23.732], [10.408, 1.566, 13.988], [6.683, 2.0, 21.383], [9.98, 10.582, 23.721], [8.239, 3.446, 21.159], [2.978, 2.606, 23.536], [10.365, 2.189, 19.317], [4.733, 1.198, 24.022], [9.983, 9.11, 25.11], [1.231, 1.194, 24.01], [9.972, 2.61, 23.53], [4.484, 9.064, 21.035], [4.752, 1.268, 21.926], [7.857, 6.488, 21.921], [8.231, 2.568, 25.494], [4.733, 6.446, 24.021], [8.761, 10.26, 15.181], [2.985, 9.108, 25.114], [6.493, 7.861, 23.536], [2.987, 7.854, 23.532], [2.985, 10.579, 23.724], [4.727, 5.007, 25.552], [1.392, 0.996, 16.769], [4.317, 4.807, 18.42], [1.233, 7.813, 25.48], [3.357, 2.398, 19.782], [7.224, 9.003, 15.527], [6.375, 8.013, 21.377], [8.243, 7.817, 25.493], [6.482, 5.334, 23.739], [2.737, 10.558, 18.995], [8.231, 1.202, 24.016], [1.232, 6.441, 24.014], [8.449, 1.737, 14.566], [4.726, 2.564, 25.498], [10.292, 7.92, 19.737], [4.738, 7.814, 25.491], [8.232, 5.011, 25.549], [9.982, 5.328, 23.728], [4.605, 6.479, 21.947], [6.488, 9.111, 25.12], [9.979, 3.857, 25.12], [1.234, 10.255, 25.535], [3.258, 4.062, 21.445], [6.343, 1.532, 19.557], [5.456, 9.824, 15.771], [9.782, 7.518, 17.55], [0.593, 5.764, 18.212], [3.905, 2.854, 14.736], [5.081, 2.544, 16.96], [0.597, 10.002, 14.176], [1.977, 5.514, 15.742], [9.059, 5.455, 19.649], [6.038, 6.377, 17.479], [8.133, 5.063, 14.538], [1.606, 2.906, 15.28], [1.878, 9.308, 21.33], [8.615, 3.15, 13.114], [3.328, 2.282, 11.964], [5.462, 8.499, 12.744], [3.685, 7.25, 17.443], [3.203, 9.429, 16.712], [5.087, 6.466, 13.53], [9.947, 9.163, 21.546], [1.394, 3.716, 12.888], [4.767, 0.715, 13.998], [10.303, 2.515, 11.95], [9.209, 4.01, 17.928], [8.721, 5.792, 16.679], [2.27, 4.252, 10.482], [7.709, 8.34, 17.256], [5.673, 4.842, 15.427], [5.651, 3.803, 20.867]]}, "run_times": ["melt and quench of 2 cells with the learned potential PET-MAD, 64 runs (174 atoms): 2,532 to 4,941 s each on 4 vCPUs (AMD EPYC, Intel Xeon).", "r²SCAN relaxation in VASP, 127 runs (174 atoms): 2,236 to 8,205 s each on 16 vCPUs (AMD EPYC, Intel Xeon).", "HSE06 single point in VASP, 4 runs (174 atoms): 1,864 to 2,504 s each on 16 vCPUs (AMD EPYC, Intel Xeon)."]}